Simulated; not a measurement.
{"formula": "Sr2CoScAsO3", "space_group": "P4/nmm", "property": "magnetocrystalline anisotropy and orbital moments", "method": {"name": "r²SCAN with spin–orbit coupling, by second variation with a local stand-in for r²SCAN's exchange–correlation kernel in the spins' response", "program": "dft", "known_error": "On 20 ferromagnetic metals in our tests, given their measured structures and orders, it had the measured easy direction for 15 and the anisotropy constant within a factor of two for 10, but another order can reverse its sign."}, "notes": ["These values belong to the calculated collinear order, which may well not be the real one, and another order would have others.", "The finest k-mesh has 1,944 points, with 143 empty bands and a smearing of 0.1 eV.", "The remaining notes are on the crystal's structure and ground state.", "Without a U, r²SCAN can turn an insulating oxide or halide with moments into a metal.", "r²SCAN can give a metal moments that are too large, or that the real one lacks, and can choose the wrong order."], "caution": "The crystal's structure or ground state is in some doubt; see the notes after the results.", "structure": {"origin_choice": 2, "cell": {"a": 4.047, "c": 15.477}, "sites": [["Sr", "2c", 0.25, 0.25, 0.1821], ["Sr", "2c", 0.25, 0.25, 0.4124], ["Co", "2a", 0.75, 0.25, 0], ["Sc", "2c", 0.25, 0.25, 0.6957], ["As", "2c", 0.25, 0.25, 0.9258], ["O", "2c", 0.25, 0.25, 0.5679], ["O", "4f", 0.75, 0.25, 0.2828]], "relaxed_in": "r²SCAN", "starting_structure": "a calculated one from the Open Quantum Materials Database"}, "values": {"anisotropy_constant_MJ_per_m3": null}, "ground_state": {"method": "r²SCAN", "program": "dft", "energy_above_hull_meV_per_atom": 0, "magnetic_order": "ferromagnetic", "kind_of_order_is_decided_in_this_method": false}, "notes_on_the_results": {"notes": ["None of the figures below is given as a value, since it is an oxide or a halide that comes out as a metal, which is often false and then spoils the anisotropy.", "Spin–orbit coupling is added to the collinear state by second variation. In r²SCAN the spin moments within atomic spheres are Co 0.65 μB. The net spin moment gives μ₀M = 0.05 T.", "The spins come out lying in the plane at right angles to c. Along c they cost 0.083 meV per magnetic atom more, so K = −0.105 MJ/m³, to within about 0.006 from the k-points and their smearing.", "Orbital moments within atomic spheres, in second variation, with the spins along c and then along a, and positive where parallel to the atom's spin: Co 0.018 and 0.015 μB.", "The remaining notes are on the crystal's structure and ground state.", "The magnetic order is undecided, since the lowest states are too close to rank with confidence."]}, "run_times": {"this_property": ["r²SCAN single point with force-theorem magnetic anisotropy, 2 runs (16 atoms, 243 k-points, spin-polarised): 87 s and 2.4 min (1,944-point k-mesh for the non-self-consistent bands) on 16 vCPUs (Intel Xeon).", "pymatgen, Ewald sums of magnetic dipoles: 1 s on 4 vCPUs (AMD EPYC).", "Together these used 62 vCPU-minutes."]}}